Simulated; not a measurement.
{"formula": "HfTi2AlN", "space_group": "P4/mmm", "property": "plasma frequency and Fermi velocity", "method": {"name": "r²SCAN", "program": "The DFT code and BoltzTraP2 26.3.1", "known_error": "In our tests on 28 metals, its plasma frequencies missed the measured ones by 13% in the median and were mostly too high, most of all in the magnets Fe and FeSn, at 1.7 and 2.6 times the measured."}, "notes": ["BoltzTraP2 interpolated the bands from 595 irreducible k-points. The sums over the Fermi surface are at 300 K, without spin–orbit coupling, averaged over magnetic domains. The plasma frequency is Drude's, unscreened. All electrons are taken to have one mean free path λ, which isn't calculated. Correlations that make electrons heavier are left out.", "These are the figures of the magnetic order that is given, and can change much with that order."], "caution": "The crystal's structure or ground state is in some doubt; see the notes after the results.", "structure": {"cell": {"a": 4.08, "c": 4.482}, "sites": [["Hf", "1a", 0, 0, 0], ["Ti", "2e", 0, 0.5, 0.5], ["Al", "1c", 0.5, 0.5, 0], ["N", "1b", 0, 0, 0.5]], "relaxed_in": "r²SCAN", "starting_structure": "a calculated one from the Alexandria database"}, "values": {"plasma_frequency_eV": 1.93, "rms_fermi_velocity_1e5_m_per_s": 2.0, "resistivity_times_mean_free_path_1e-16_ohm_m2": 30.0, "lowest_plasma_frequency_eV": 1.87, "highest_plasma_frequency_eV": 1.96, "resistivity_times_mean_free_path_along_best_axis_1e-16_ohm_m2": 28.1, "resistivity_times_mean_free_path_along_worst_axis_1e-16_ohm_m2": 34.4}, "ground_state": {"method": "r²SCAN", "program": "dft", "energy_above_hull_meV_per_atom": 77, "magnetic_order": "antiferromagnetic"}, "notes_on_the_results": {"notes": ["The plasma frequency is 1.96 eV in the ab plane and 1.87 along c, with a root mean square of 1.93. On their own k-mesh, these sums have 0.53 states per eV and atom at the Fermi level.", "The resistivity times λ is 28.1 × 10⁻¹⁶ Ω m² in the ab plane and 34.4 along c, with a harmonic mean of 30.0.", "The remaining notes are on the crystal's structure and ground state.", "Only some starts reach its moments, and DFT often gives such a metal moments that the real one lacks, so this one's may not be real."]}, "run_times": {"this_property": ["r²SCAN single point with band energies, 5 runs (10 atoms, 576 k-points, spin-polarised): from 14 s (bands at 96 k-points) to 56 s (bands at 230 k-points) on 16 vCPUs, summing to 2.3 min.", "BoltzTraP2, band interpolation and Boltzmann transport, 3 runs (10 atoms, 16 bands): from 5 s (96 irreducible k-points) to 7 s (595 irreducible k-points) on 4 vCPUs (AMD EPYC), summing to 18 s.", "Together these used 39 vCPU-minutes."]}}